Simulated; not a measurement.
{"series": "Sharp joins with IrAl(110)", "what_changes": "the other conductor, and with it the match of the lattices", "about": "These values are gathered from the members' own records, and the series may have further members that aren't given here. A pair of members is compared in the methods that have both. The methods disagree on it if two put it in opposite orders, each by more than any stated margin, and it's otherwise too close to tell if one is within that margin. Signs are counted likewise. A percentage is null where the mean size is within the margin. Agreement between methods doesn't show that they're right.", "quantities": [{"quantity": "the specific resistance at 300 K, in fΩ m²", "methods_and_checks": [{"for": ["Cu(111)", "Al(111)", "Al-terminated CuAl2(110)", "Al3Sc(111)", "C54 TiSi2(001)", "CoAl(110)", "Ir(111)", "Mo(110)", "MoSi2(110)", "NiAl(110)", "NiSi(010)", "Rh(111)", "RhAl(110)", "Ru(0001)", "RuAl(110)", "Si-terminated CoSi2(111)", "Si-terminated NiSi2(111)", "W(110)", "WSi2(110)"], "about": "Landauer transmission at zero bias between perfect leads, by plane-wave DFT, with every method on one structure. The value is 1/G − (1/G₁ + 1/G₂)/2, where G₁ and G₂ are the ballistic conductances of the two leads alone. This method missed its lab check. On sharp joins of 27 pairs of elemental metals, the main method differed from the resistances measured in cold, mostly sputtered multilayers by a factor of 1.8 on average, with 16 too high, and several off by over threefold. A magnet counted by a quarter of the sum of its two spins' resistances. Without the 4 pairs that mix most in those samples the mean factor was 1.6. Where two pairs' measurements differ by over 75%, it ordered them rightly 83% of the time. Through a layer of h-BN it was many orders of magnitude under the one measurement, whose transferred sheet may not have been in clean contact. We found no usable measurement for a conducting liner, a residue or a compound's join."}, {"for": ["Co(0001)"], "about": "Landauer transmission at zero bias between perfect leads, by plane-wave DFT, with every method on one structure. The value is 1/G − (1/G₁ + 1/G₂)/2, where G₁ and G₂ are the ballistic conductances of the two leads alone. In a magnet each spin's resistance is found alone, and the two are combined in parallel. This method missed its lab check. On sharp joins of 27 pairs of elemental metals, the main method differed from the resistances measured in cold, mostly sputtered multilayers by a factor of 1.8 on average, with 16 too high, and several off by over threefold. A magnet counted by a quarter of the sum of its two spins' resistances. Without the 4 pairs that mix most in those samples the mean factor was 1.6. Where two pairs' measurements differ by over 75%, it ordered them rightly 83% of the time. Through a layer of h-BN it was many orders of magnitude under the one measurement, whose transferred sheet may not have been in clean contact. We found no usable measurement for a conducting liner, a residue or a compound's join."}], "members": [{"member": "Cu(111)", "note": "12:5 cells of Cu:IrAl, with their closest rows 5° apart and strains of up to 1.7%. Other forms, in r²SCAN: 5.22 (0.02 J/m² higher).", "r²SCAN": 5.2, "PBEsol": 4.75, "LAK": 6.27, "PBEsol+SOC": 5.09}, {"member": "Al(111)", "note": "13:7 cells of Al:IrAl, with their closest rows 0° apart and strains of up to 1.1%.", "r²SCAN": 3.76, "PBEsol": 3.24, "LAK": 4.87, "PBEsol+SOC": 3.65}, {"member": "Al-terminated CuAl2(110)", "note": "5:8 cells of CuAl2:IrAl, with their closest rows 22° apart and strains of up to 0.1%. The given form has 12 atoms added to the lower CuAl2's perfect face. That takes diffusion, so a real interface needn't reach it. The lower CuAl2 is Al-terminated as cut and when bare, but here its first layer is 8 Al + 5 Cu. In r²SCAN, PBEsol, LAK and PBEsol+SOC: a crystal's potential in the slab strays from its bulk's by over 0.15 eV somewhere, so the slab may be too short.", "r²SCAN": 4.59, "PBEsol": 4.13, "LAK": 5.62, "PBEsol+SOC": 4.4}, {"member": "Al3Sc(111)", "note": "5:12 cells of Al3Sc:IrAl, with their closest rows 19° apart and strains of up to 1.8%. Other forms, in r²SCAN: 5.47 (0.01 J/m² higher).", "r²SCAN": 5.26, "PBEsol": 4.75, "LAK": 6.27, "PBEsol+SOC": 5.31}, {"member": "C54 TiSi2(001)", "note": "5:8 cells of TiSi2:IrAl, with their closest rows 23° apart and strains of up to 1.2%.", "r²SCAN": 6.18, "PBEsol": 5.78, "LAK": 7.34, "PBEsol+SOC": 6.35}, {"member": "Co(0001)"}, {"member": "CoAl(110)"}, {"member": "Ir(111)", "note": "15:8 cells of Ir:IrAl, with their closest rows 0° apart and strains of up to 1.9%.", "r²SCAN": 4.55, "PBEsol": 4.14, "LAK": 5.55, "PBEsol+SOC": 4.65}, {"member": "Mo(110)", "note": "4:2 cells of Mo:IrAl, with their closest rows 0° apart and strains of up to 2.6%.", "r²SCAN": 7.99, "PBEsol": 6.91, "LAK": 9.79, "PBEsol+SOC": 7.07}, {"member": "MoSi2(110)", "note": "8:11 cells of MoSi2:IrAl, with their closest rows 13° apart and strains of up to 2.0%. In r²SCAN, PBEsol, LAK and PBEsol+SOC: a crystal has few channels. ", "r²SCAN": 23.6, "PBEsol": 22.3, "LAK": 26.9, "PBEsol+SOC": 21.6}, {"member": "NiAl(110)", "note": "2:2 cells of NiAl:IrAl, with their closest rows 0° apart and strains of up to 2.3%.", "r²SCAN": 4.22, "PBEsol": 3.89, "LAK": 4.69, "PBEsol+SOC": 4.61}, {"member": "NiSi(010)", "note": "4:9 cells of NiSi:IrAl, with their closest rows 9° apart and strains of up to 1.9%.", "r²SCAN": 4.39, "PBEsol": 4.0, "LAK": 4.91, "PBEsol+SOC": 4.37}, {"member": "Rh(111)", "note": "10:5 cells of Rh:IrAl, with their closest rows 0° apart and strains of up to 2.7%.", "r²SCAN": 4.7, "PBEsol": 4.27, "LAK": 5.61, "PBEsol+SOC": 4.83}, {"member": "RhAl(110)", "note": "2:2 cells of RhAl:IrAl, with their closest rows 0° apart and strains of up to 0.3%.", "r²SCAN": 1.77, "PBEsol": 1.52, "LAK": 2.45, "PBEsol+SOC": 1.78}, {"member": "Ru(0001)", "note": "10:5 cells of Ru:IrAl, with their closest rows 0° apart and strains of up to 2.4%.", "r²SCAN": 6.76, "PBEsol": 5.97, "LAK": 8.34, "PBEsol+SOC": 6.66}, {"member": "RuAl(110)", "note": "2:2 cells of RuAl:IrAl, with their closest rows 0° apart and strains of up to 0.2%.", "r²SCAN": 4.05, "PBEsol": 3.78, "LAK": 4.69, "PBEsol+SOC": 4.42}, {"member": "Si-terminated CoSi2(111)", "note": "8:8 cells of CoSi2:IrAl, with their closest rows 9° apart and strains of up to 2.3%.", "r²SCAN": 5.57, "PBEsol": 5.05, "LAK": 6.63, "PBEsol+SOC": 5.46}, {"member": "Si-terminated NiSi2(111)", "note": "8:8 cells of IrAl:NiSi2, with their closest rows 9° apart and strains of up to 1.6%.", "r²SCAN": 6.15, "PBEsol": 5.46, "LAK": 7.39, "PBEsol+SOC": 5.85}, {"member": "W(110)", "note": "4:2 cells of W:IrAl, with their closest rows 0° apart and strains of up to 2.9%.", "r²SCAN": 10.7, "PBEsol": 8.62, "LAK": 14.4, "PBEsol+SOC": 11.0}, {"member": "WSi2(110)", "note": "11:8 cells of IrAl:WSi2, with their closest rows 13° apart and strains of up to 1.9%. In r²SCAN, PBEsol, LAK and PBEsol+SOC: a crystal has few channels. ", "r²SCAN": 21.8, "PBEsol": 20.1, "LAK": 24.9, "PBEsol+SOC": 20.4}]}, {"quantity": "the work of adhesion (the least, where several interfaces were parted), in J/m²", "methods_and_checks": ["Plane-wave DFT, at 0 K, with the other methods as single points. Works of adhesion missed our lab check, on 12 similar pairs, nearly all with Cu. Clean cells at 0 K differed from the measurements, most of which were made hot, by 99% of their size on average (10 too high)."], "members": [{"member": "Cu(111)", "note": "12:5 cells of Cu:IrAl, with their closest rows 5° apart and strains of up to 1.7%.", "r²SCAN": 3.13, "PBEsol": 3.31, "RPBE": 2.43}, {"member": "Al(111)", "note": "13:7 cells of Al:IrAl, with their closest rows 0° apart and strains of up to 1.1%.", "r²SCAN": 2.87, "PBEsol": 2.97, "RPBE": 2.36}, {"member": "Al-terminated CuAl2(110)", "note": "5:8 cells of CuAl2:IrAl, with their closest rows 22° apart and strains of up to 0.1%. The given form has 12 atoms added to the lower CuAl2's perfect face. That takes diffusion, so a real interface needn't reach it. The lower CuAl2 is Al-terminated as cut and when bare, but here its first layer is 8 Al + 5 Cu.", "r²SCAN": 2.83, "PBEsol": 2.92, "RPBE": 2.23}, {"member": "Al3Sc(111)", "note": "5:12 cells of Al3Sc:IrAl, with their closest rows 19° apart and strains of up to 1.8%.", "r²SCAN": 2.67, "PBEsol": 2.78, "RPBE": 2.2}, {"member": "C54 TiSi2(001)", "note": "5:8 cells of TiSi2:IrAl, with their closest rows 23° apart and strains of up to 1.2%.", "r²SCAN": 2.93, "PBEsol": 3.11, "RPBE": 2.42}, {"member": "Co(0001)"}, {"member": "CoAl(110)"}, {"member": "Ir(111)", "note": "15:8 cells of Ir:IrAl, with their closest rows 0° apart and strains of up to 1.9%.", "r²SCAN": 4.1, "PBEsol": 4.33, "RPBE": 3.38}, {"member": "Mo(110)", "note": "4:2 cells of Mo:IrAl, with their closest rows 0° apart and strains of up to 2.6%.", "r²SCAN": 4.88, "PBEsol": 5.03, "RPBE": 4.14}, {"member": "MoSi2(110)", "note": "8:11 cells of MoSi2:IrAl, with their closest rows 13° apart and strains of up to 2.0%.", "r²SCAN": 2.9, "PBEsol": 3.18, "RPBE": 2.44}, {"member": "NiAl(110)", "note": "2:2 cells of NiAl:IrAl, with their closest rows 0° apart and strains of up to 2.3%.", "r²SCAN": 3.82, "PBEsol": 3.91, "RPBE": 3.12}, {"member": "NiSi(010)", "note": "4:9 cells of NiSi:IrAl, with their closest rows 9° apart and strains of up to 1.9%.", "r²SCAN": 3.14, "PBEsol": 3.33, "RPBE": 2.55}, {"member": "Rh(111)", "note": "10:5 cells of Rh:IrAl, with their closest rows 0° apart and strains of up to 2.7%.", "r²SCAN": 3.99, "PBEsol": 4.27, "RPBE": 3.29}, {"member": "RhAl(110)", "note": "2:2 cells of RhAl:IrAl, with their closest rows 0° apart and strains of up to 0.3%.", "r²SCAN": 4.12, "PBEsol": 4.24, "RPBE": 3.39}, {"member": "Ru(0001)", "note": "10:5 cells of Ru:IrAl, with their closest rows 0° apart and strains of up to 2.4%.", "r²SCAN": 4.17, "PBEsol": 4.42, "RPBE": 3.47}, {"member": "RuAl(110)", "note": "2:2 cells of RuAl:IrAl, with their closest rows 0° apart and strains of up to 0.2%.", "r²SCAN": 4.94, "PBEsol": 5.04, "RPBE": 4.13}, {"member": "Si-terminated CoSi2(111)", "note": "8:8 cells of CoSi2:IrAl, with their closest rows 9° apart and strains of up to 2.3%.", "r²SCAN": 2.66, "PBEsol": 2.82, "RPBE": 2.12}, {"member": "Si-terminated NiSi2(111)", "note": "8:8 cells of IrAl:NiSi2, with their closest rows 9° apart and strains of up to 1.6%.", "r²SCAN": 2.28, "PBEsol": 2.47, "RPBE": 1.82}, {"member": "W(110)", "note": "4:2 cells of W:IrAl, with their closest rows 0° apart and strains of up to 2.9%.", "r²SCAN": 5.12, "PBEsol": 5.22, "RPBE": 4.35}, {"member": "WSi2(110)", "note": "11:8 cells of IrAl:WSi2, with their closest rows 13° apart and strains of up to 1.9%.", "r²SCAN": 3.01, "PBEsol": 3.28, "RPBE": 2.54}]}]}